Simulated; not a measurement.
{"formula": "Co21Sn2B6", "space_group": "Fm-3m", "property": "plasma frequency and Fermi velocity", "method": {"name": "r²SCAN", "program": "The DFT code and BoltzTraP2 26.3.1", "known_error": "In our tests on 28 metals, its plasma frequencies missed the measured ones by 13% in the median and were mostly too high, most of all in the magnets Fe and FeSn, at 1.7 and 2.6 times the measured."}, "notes": ["BoltzTraP2 interpolated the bands from 455 irreducible k-points. The sums over the Fermi surface are at 300 K, without spin–orbit coupling. The plasma frequency is Drude's, unscreened. All electrons are taken to have one mean free path λ, which isn't calculated. Correlations that make electrons heavier are left out.", "These are the figures of the magnetic order that is given, and can change much with that order.", "The remaining notes are on the crystal's structure and ground state.", "r²SCAN puts the magnetic metals Cr, Fe and Co too low in energy beside many of their compounds, so one that has been made can seem unstable, most of all where that element is among its competing phases. r²SCAN puts grey tin, the reference for Sn, about 0.1 eV per atom too far below white tin, the metal (against the real difference in Mehl et al., arXiv:2010.07168). So a metal's formation energy can be about 0.1 eV too high for each Sn atom, as our fit to measured intermetallics also finds, with a wide scatter. That changes its energy above the hull only where elemental Sn is a competing phase.", "r²SCAN can give a metal moments that are too large, or that the real one lacks, and can choose the wrong order."], "values": {"plasma_frequency_eV": 2.74, "rms_fermi_velocity_1e5_m_per_s": 1.78, "resistivity_times_mean_free_path_1e-16_ohm_m2": 15.4, "spin_polarisation_of_current_percent": 63}, "structure": {"cell": {"a": 10.514}, "sites": [["Co", "4a", 0, 0, 0], ["Co", "32f", 0.3856, 0.3856, 0.3856], ["Co", "48h", 0, 0.1704, 0.1704], ["Sn", "8c", 0.25, 0.25, 0.25], ["B", "24e", 0.2737, 0, 0]], "relaxed_in": "r²SCAN", "starting_structure": "a calculated one from the Materials Project"}, "ground_state": {"method": "r²SCAN", "program": "dft", "energy_above_hull_meV_per_atom": 39, "magnetic_order": "ferromagnetic"}, "notes_on_the_results": {"notes": ["The mean plasma frequency is 2.48 eV for the majority spin and 1.18 eV for the minority spin, which add in squares. In these sums the two spins have 0.24 and 0.67 states per eV and atom, with root-mean-square velocities of 3.15 and 0.89 × 10⁵ m/s. With one relaxation time, the current's spin polarisation is 63%, in favour of the majority spin."]}, "run_times": {"this_property": ["r²SCAN single point with band energies, 16 runs (29 atoms, 7×7×7 k-mesh, spin-polarised): from 25 s (bands at 20 k-points) to 80 s (bands at 160 k-points) on 16 vCPUs, summing to 16 min.", "BoltzTraP2, band interpolation and Boltzmann transport, 5 runs (29 atoms): from 9 s (35 bands, 20 irreducible k-points) to 19 s (38 bands, 455 irreducible k-points) on 4 vCPUs (AMD EPYC), summing to 58 s.", "Together these used 4.4 vCPU-hours."]}}